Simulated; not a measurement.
{"material": "amorphous SiO₂/largely crystalline HfO₂ with an oxide layer of 75% Ge and 25% Al", "family": "dipole layers between amorphous silica and largely crystalline hafnia", "design": {"dopant": "Ge", "codopant": "Al", "share": 25}, "added_cations_1e14_per_cm2": {"Al": 1.81, "Ge": 5.44}, "method": "Learned potentials made this structure. NEP89 quenched the two films, and PET-MAD relaxed them, and then, with every mass set to 25 u, melted the middle of the stack at 5000 K, held it at 3200 K for 4.5 ps, cooled it to 1400 K in 9 ps and then to 100 K, and relaxed it. r²SCAN at 500 eV (PAW, Γ point, dipole correction) then relaxed it for up to 12 steps, towards 0.12 eV/Å. Atoms tagged 0 stayed where the potentials put them, and those tagged 2 moved as one body. The undoped stacks' and crystalline oxides' values were calculated beforehand in the DFT code, with the same PAW files. A threshold shift is the vacuum step of a blank, which is the same stack with a layer of HfO₂, less this stack's.", "check_against_measurements": "This method missed its check: for six elements, differences between mean shifts were 0.32 V off, where 0.25 was allowed and predicting no change gives 0.44. That supports a large change's direction, and not its size. The other quantities are unchecked. Measured with Al alone, in other stacks: +40 mV for each 10¹⁴/cm² (Suarez-Segovia et al., IEEE Electron Device Letters), and +0.12 V for 0.56 nm of its oxide (Zheng et al., IEEE Transactions on Electron Devices, 2022). No measured shift was compared for Ge.", "limits": "There is no silicon channel, gate metal or fixed charge, and the layer was put at the interface by hand. The potentials have no explicit long-range electrostatics. PET-MAD's energies favour large dipoles more than r²SCAN's do, so it probably exaggerates differences between layers. The slab's free faces can set its gap. The melt's height is fixed by an assumed volume for each oxide, which the added thickness mostly repeats.", "note": "This is one small glass. Its step scatters from glass to glass by 0.6 to 1.2 V, depending on the layer, so only the mean of many is a prediction. A state's shares are as the DFT code divides it among the atoms, and another division would give other shares.", "zero_of_the_shifts": "The blank only adds HfO₂ to HfO₂, which should shift nothing, yet its vacuum step lies 0.26 ± 0.05 V from that of the stack with no layer, for an unknown cause. So the zero of these shifts is unsure by about that much, and those from the blank were mostly more negative than the measured ones.", "threshold_shift_of_all_cells_V": {"mean": 0.017, "standard_error": 0.077, "cells": 126, "mean_from_the_stack_with_no_layer": 0.277}, "r2SCAN": {"vacuum_step_hafnia_less_silica_eV": -1.703, "slab_gap_eV": 3.752, "highest_filled_state_shares": {"O": 0.95, "Si": 0.0, "Hf": 0.03, "Ge": 0.01, "Al": 0.0}, "lowest_empty_state_shares": {"O": 0.49, "Si": 0.0, "Hf": 0.3, "Ge": 0.19, "Al": 0.0}, "threshold_shift_V": 0.408, "largest_force_left_eV_per_angstrom": 0.049, "dopants": {"Al": {"effective_coordination_number": 3.84, "oxygen_bond_angstrom": 1.778, "share_of_its_oxygens_on_Si": 0.62, "share_of_its_oxygens_on_Hf": 0.62}, "Ge": {"effective_coordination_number": 4.54, "oxygen_bond_angstrom": 1.807, "share_of_its_oxygens_on_Si": 0.25, "share_of_its_oxygens_on_Hf": 0.62}}, "Si_O_Si_bridges": 41, "oxygens_on_one_Si": 14, "O_O_bonds": 0}, "structure_from_the_learned_potentials": {"cell_angstrom": [10.5, 10.5, 29.0], "elements": "O O Si O O O O Si O O O Si O O O Si O Si Si O O O O O O O Si O Si Si O O O Si O O Si O Si O Si O O O O Si O O Si O Si O O O O Si O O Si O O Si Si O O Si Si O Si Si O O O O Hf O O O O O O O O O Hf Hf O Hf Hf O O Hf O Hf O O O Hf O Hf Hf O O O O O O Hf Hf O O O Hf Hf O O Hf O Hf O O Hf O O O Hf O O O O Hf Hf O Hf O O O Hf O O O O Hf Hf O Ge O Al Ge O O O O Ge Ge O O Al O O O O O O Ge O Ge", "tags": "10001001100001100100101100100110101011111001100111110011100001001111001122121112221222121112211211212121222122111212121122221221111222112111212111111111111111111111111", "positions_angstrom": [[6.298, 9.072, 9.966], [10.329, 9.98, 5.536], [3.38, 1.358, 6.239], [6.757, 5.049, 8.433], [0.487, 9.753, 10.2], [6.169, 8.656, 5.736], [4.841, 9.188, 7.918], [3.56, 8.449, 12.0], [6.396, 5.865, 13.209], [3.032, 5.545, 5.311], [8.821, 7.913, 5.612], [7.364, 7.682, 6.279], [7.902, 3.769, 6.464], [9.731, 7.544, 12.979], [2.875, 2.076, 10.334], [0.332, 0.782, 6.354], [10.494, 8.426, 7.644], [4.084, 2.075, 9.263], [10.331, 9.633, 8.734], [9.469, 2.91, 8.46], [0.866, 3.232, 14.643], [4.723, 3.605, 9.06], [5.607, 5.147, 10.883], [5.0, 0.782, 9.698], [10.488, 4.592, 6.756], [1.016, 7.548, 5.345], [8.888, 2.933, 9.98], [3.54, 8.05, 5.973], [9.413, 3.357, 6.9], [5.086, 5.595, 12.377], [9.493, 1.577, 10.656], [0.295, 0.471, 7.958], [9.534, 4.202, 10.762], [10.304, 8.426, 6.014], [4.227, 6.995, 12.172], [1.853, 0.997, 5.919], [7.605, 8.305, 15.086], [8.292, 7.9, 10.781], [2.182, 2.144, 11.783], [7.877, 1.137, 15.058], [10.299, 0.314, 11.266], [9.912, 2.078, 6.032], [6.963, 6.157, 5.976], [7.264, 3.11, 10.068], [1.078, 4.632, 9.263], [3.625, 4.202, 6.077], [1.872, 6.428, 7.476], [1.975, 8.312, 12.661], [7.687, 8.548, 9.368], [3.733, 8.964, 10.436], [6.111, 4.232, 9.678], [9.278, 9.986, 12.18], [3.558, 1.579, 7.846], [3.666, 2.724, 5.388], [1.05, 5.945, 14.246], [4.885, 9.661, 9.486], [3.959, 9.702, 12.94], [4.324, 0.111, 5.772], [2.386, 6.914, 5.993], [5.187, 4.408, 6.444], [7.48, 7.823, 7.879], [8.619, 8.489, 12.299], [4.714, 9.126, 6.317], [2.556, 3.998, 7.3], [7.468, 8.606, 13.458], [0.603, 4.608, 10.799], [6.764, 2.172, 15.642], [1.118, 0.873, 12.099], [6.7, 4.818, 6.822], [1.29, 4.928, 7.712], [6.362, 3.586, 14.884], [8.726, 9.738, 9.011], [6.536, 5.756, 23.625], [1.286, 8.51, 21.864], [10.03, 8.687, 18.426], [1.278, 5.783, 21.673], [3.005, 7.248, 19.798], [9.746, 9.784, 20.086], [8.268, 7.648, 18.086], [4.79, 8.512, 21.852], [4.789, 0.537, 21.667], [6.537, 0.506, 23.62], [6.525, 7.18, 19.78], [3.034, 5.758, 23.619], [10.039, 9.63, 22.162], [8.285, 1.793, 23.257], [4.718, 7.628, 18.043], [8.285, 7.042, 23.254], [2.495, 10.429, 14.103], [3.171, 4.686, 19.976], [1.413, 4.83, 18.178], [4.786, 1.795, 23.251], [4.785, 3.261, 21.862], [4.812, 0.858, 19.58], [1.477, 2.482, 17.528], [10.036, 8.195, 23.689], [3.461, 3.925, 16.148], [8.254, 6.011, 19.56], [6.534, 8.198, 23.676], [2.994, 8.741, 18.401], [4.786, 7.047, 23.246], [6.595, 9.949, 19.833], [6.534, 2.947, 23.686], [2.784, 1.883, 19.664], [1.282, 3.258, 21.861], [10.033, 5.753, 23.625], [8.292, 8.507, 21.864], [6.472, 8.588, 18.268], [10.031, 4.377, 22.154], [10.033, 2.945, 23.682], [4.819, 10.193, 17.849], [10.195, 1.887, 19.552], [10.171, 3.684, 18.06], [3.033, 4.378, 22.154], [10.011, 7.176, 19.795], [3.04, 8.197, 23.676], [4.093, 3.068, 14.569], [10.04, 0.505, 23.633], [8.391, 0.824, 19.592], [3.353, 9.846, 20.022], [3.034, 2.946, 23.681], [3.039, 9.63, 22.15], [8.292, 0.531, 21.676], [4.787, 5.782, 21.669], [10.052, 4.675, 19.959], [1.284, 1.794, 23.253], [3.041, 0.506, 23.618], [4.189, 4.456, 13.123], [9.998, 4.858, 16.502], [6.783, 2.023, 19.722], [4.787, 6.077, 19.563], [6.536, 4.378, 22.156], [8.283, 3.254, 21.862], [1.283, 7.044, 23.253], [3.398, 9.512, 15.61], [8.11, 4.374, 18.332], [8.284, 5.781, 21.672], [1.287, 6.154, 19.601], [6.458, 4.648, 20.099], [4.794, 2.48, 18.45], [1.282, 0.535, 21.672], [8.687, 10.364, 17.781], [6.543, 9.63, 22.151], [3.138, 3.616, 18.11], [0.43, 0.337, 15.24], [6.419, 3.505, 18.557], [8.906, 4.614, 13.982], [4.959, 10.188, 16.046], [1.009, 1.974, 15.874], [3.185, 1.85, 13.012], [1.358, 3.526, 11.741], [7.571, 6.737, 15.418], [2.696, 1.51, 15.351], [10.4, 4.702, 14.825], [9.174, 0.364, 15.991], [5.322, 1.344, 15.38], [8.981, 9.09, 15.606], [7.357, 5.238, 14.47], [5.15, 4.819, 18.036], [1.259, 10.178, 18.5], [0.938, 6.08, 11.341], [7.036, 2.412, 17.197], [6.388, 9.062, 16.02], [9.781, 2.01, 16.652], [1.274, 1.005, 19.677], [1.265, 7.697, 18.001], [0.837, 6.938, 12.842]]}, "structure_after_r2SCAN": {"cell_angstrom": [10.5, 10.5, 29.0], "elements": "O O Si O O O O Si O O O Si O O O Si O Si Si O O O O O O O Si O Si Si O O O Si O O Si O Si O Si O O O O Si O O Si O Si O O O O Si O O Si O O Si Si O O Si Si O Si Si O O O O Hf O O O O O O O O O Hf Hf O Hf Hf O O Hf O Hf O O O Hf O Hf Hf O O O O O O Hf Hf O O O Hf Hf O O Hf O Hf O O Hf O O O Hf O O O O Hf Hf O Hf O O O Hf O O O O Hf Hf O Ge O Al Ge O O O O Ge Ge O O Al O O O O O O Ge O Ge", "tags": "10001001100001100100101100100110101011111001100111110011100001001111001122121112221222121112211211212121222122111212121122221221111222112111212111111111111111111111111", "positions_angstrom": [[6.339, 9.113, 9.956], [10.329, 9.98, 5.536], [3.38, 1.358, 6.239], [6.757, 5.049, 8.433], [0.523, 9.773, 10.179], [6.169, 8.656, 5.736], [4.841, 9.188, 7.918], [3.64, 8.544, 11.958], [6.55, 6.04, 13.063], [3.032, 5.545, 5.311], [8.821, 7.913, 5.612], [7.364, 7.682, 6.279], [7.902, 3.769, 6.464], [9.824, 7.605, 12.869], [2.882, 2.09, 10.3], [0.332, 0.782, 6.354], [10.494, 8.426, 7.644], [4.097, 2.086, 9.246], [10.331, 9.633, 8.734], [9.469, 2.91, 8.46], [1.154, 3.327, 14.459], [4.723, 3.605, 9.06], [5.676, 5.249, 10.789], [5.069, 0.834, 9.661], [10.488, 4.592, 6.756], [1.016, 7.548, 5.345], [8.904, 2.966, 9.978], [3.54, 8.05, 5.973], [9.413, 3.357, 6.9], [5.218, 5.738, 12.271], [9.541, 1.626, 10.639], [0.295, 0.471, 7.958], [9.545, 4.245, 10.752], [10.304, 8.426, 6.014], [4.316, 7.098, 12.095], [1.853, 0.997, 5.919], [7.899, 8.458, 14.875], [8.377, 7.91, 10.682], [2.221, 2.214, 11.756], [8.275, 1.398, 14.781], [10.375, 0.379, 11.226], [9.912, 2.078, 6.032], [6.963, 6.157, 5.976], [7.274, 3.122, 10.083], [1.087, 4.583, 9.24], [3.625, 4.202, 6.077], [1.872, 6.428, 7.476], [2.057, 8.422, 12.524], [7.708, 8.578, 9.325], [3.77, 9.088, 10.416], [6.123, 4.229, 9.659], [9.348, 10.043, 12.111], [3.558, 1.579, 7.846], [3.666, 2.724, 5.388], [1.295, 6.055, 14.023], [4.938, 9.716, 9.459], [4.094, 9.728, 12.967], [4.324, 0.111, 5.772], [2.386, 6.914, 5.993], [5.187, 4.408, 6.444], [7.48, 7.823, 7.879], [8.717, 8.543, 12.164], [4.714, 9.126, 6.317], [2.556, 3.998, 7.3], [7.554, 8.694, 13.286], [0.614, 4.65, 10.763], [7.124, 2.405, 15.343], [1.178, 0.947, 12.059], [6.7, 4.818, 6.822], [1.29, 4.928, 7.712], [6.638, 3.765, 14.563], [8.726, 9.786, 8.969], [7.066, 6.146, 23.328], [1.816, 8.9, 21.567], [10.534, 8.989, 18.179], [1.807, 6.172, 21.376], [3.517, 7.619, 19.47], [10.263, 10.149, 19.789], [8.797, 7.909, 17.804], [5.32, 8.902, 21.555], [5.318, 0.927, 21.37], [7.066, 0.896, 23.323], [7.056, 7.545, 19.522], [3.563, 6.148, 23.322], [10.568, 10.02, 21.865], [8.814, 2.183, 22.96], [5.264, 8.022, 17.794], [8.814, 7.432, 22.957], [2.731, 10.59, 14.133], [3.671, 5.073, 19.683], [1.884, 5.174, 17.895], [5.316, 2.185, 22.954], [5.314, 3.651, 21.565], [5.325, 1.222, 19.307], [1.875, 2.799, 17.35], [10.565, 8.585, 23.392], [3.882, 4.154, 15.929], [8.756, 6.347, 19.273], [7.063, 8.587, 23.379], [3.502, 9.12, 18.046], [5.315, 7.437, 22.949], [7.127, 10.314, 19.615], [7.063, 3.337, 23.389], [3.276, 2.248, 19.384], [1.811, 3.648, 21.564], [10.563, 6.143, 23.328], [8.822, 8.897, 21.567], [7.037, 8.956, 18.038], [10.561, 4.767, 21.857], [10.562, 3.335, 23.385], [5.419, 10.573, 17.616], [10.686, 2.227, 19.334], [10.649, 4.006, 17.871], [3.562, 4.768, 21.857], [10.538, 7.528, 19.54], [3.569, 8.587, 23.378], [4.396, 3.202, 14.389], [10.569, 0.895, 23.336], [8.879, 1.167, 19.306], [3.853, 10.229, 19.705], [3.563, 3.336, 23.384], [3.568, 10.02, 21.853], [8.821, 0.921, 21.379], [5.317, 6.172, 21.372], [10.562, 5.046, 19.691], [1.814, 2.184, 22.956], [3.57, 0.896, 23.321], [4.338, 4.567, 12.968], [10.391, 5.056, 16.264], [7.309, 2.387, 19.414], [5.305, 6.46, 19.251], [7.066, 4.768, 21.859], [8.812, 3.644, 21.565], [1.812, 7.434, 22.956], [3.74, 9.728, 15.707], [8.61, 4.658, 18.106], [8.813, 6.171, 21.375], [1.827, 6.525, 19.3], [6.956, 5.022, 19.806], [5.283, 2.869, 18.224], [1.811, 0.925, 21.375], [8.983, 10.544, 17.52], [7.072, 10.02, 21.854], [3.578, 3.924, 17.886], [0.798, 0.461, 15.101], [6.904, 3.863, 18.252], [9.158, 4.727, 13.792], [5.379, 10.401, 15.848], [1.356, 2.155, 15.763], [3.287, 1.921, 12.941], [1.415, 3.611, 11.718], [7.892, 6.892, 15.217], [3.063, 1.685, 15.321], [10.678, 4.799, 14.592], [9.493, 0.549, 15.748], [5.705, 1.515, 15.12], [9.278, 9.307, 15.267], [7.614, 5.418, 14.242], [5.667, 5.198, 17.729], [1.739, 10.536, 18.209], [0.951, 6.163, 11.184], [7.45, 2.768, 16.86], [6.761, 9.269, 15.809], [10.173, 2.129, 16.524], [1.772, 1.35, 19.394], [1.764, 8.051, 17.694], [0.942, 7.056, 12.664]]}, "run_times": ["melt and quench of 2 cells with the learned potential PET-MAD, 64 runs (167 atoms): 1,915 to 5,042 s each on 4 vCPUs (AMD EPYC, Intel Xeon).", "r²SCAN relaxation, 128 runs (167 atoms): 102 to 1,306 s each on 16 vCPUs (AMD EPYC, Intel Xeon).", "HSE06 single point, 4 runs (167 atoms): 376 to 426 s each on 16 vCPUs (AMD EPYC)."]}